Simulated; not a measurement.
{"formula": "Ti2TeSe", "space_group": "P2_1/c", "property": "Bader charges", "method": {"name": "r²SCAN, with Bader's analysis of the density", "program": "our DFT code", "known_error": "In our tests on over 100 crystals, our DFT code's and VASP's mean charges of an element differed by 0.01 e in the median, and by about 0.3 e at most, in perchlorates, where our DFT code's match a calculation with all the electrons."}, "notes": ["A Bader charge is not an oxidation state: in a salt it's usually smaller, and in an alloy it also counts how the atoms share the space.", "Our own script averages the atoms' charges, and gives any maximum of the density on a bond between two like atoms of a non-metal or metalloid to those atoms.", "Electrons between the atoms, as in an electride, count as an atom's unless the density has a maximum there.", "The values leave out spin–orbit coupling.", "The remaining notes are on the crystal's structure and ground state.", "Without a U, r²SCAN can turn an insulating sulfide or selenide with moments into a metal, as r²SCAN did GaV₄S₈ in our tests, though most such metals had no gap in HSE06 either.", "r²SCAN can give a metal moments that are too large, or that the real one lacks, and can choose the wrong order."], "structure": {"cell": {"a": 7.49, "b": 6.575, "c": 6.57, "beta": 90.38}, "sites": [["Ti", "4e", 0.0997, 0.1924, 0.5007], ["Ti", "4e", 0.3405, 0.7066, 0.0105], ["Te", "4e", 0.3735, 0.0916, 0.222], ["Se", "4e", 0.118, 0.577, 0.2845]], "relaxed_in": "r²SCAN", "starting_structure": "a calculated one from the Alexandria database"}, "values": {"mean_charges_e": {"Ti": 1.26, "Te": -1.16, "Se": -1.36}, "mean_basin_volumes_Å3": {"Ti": 12.0, "Te": 31.6, "Se": 25.3}}, "ground_state": {"method": "r²SCAN", "program": "our DFT code", "energy_above_hull_meV_per_atom": 38, "magnetic_order": "antiferromagnetic"}, "run_times": {"this_property": ["Our DFT code, r²SCAN single point with Bader charges (32 atoms, 144 k-points, spin-polarised): 2.7 min on 16 vCPUs (AMD EPYC)."]}}